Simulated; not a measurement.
{"material": "amorphous Ti₀.₇Ba₀.₃O₁.₇ on 4H-SiC", "family": "amorphous insulators on GaN and silicon carbide", "design": {"channel": "4H-SiC", "host": "Ti", "guest": "Ba", "share": 0.3, "nitrogen": 0}, "what": "one periodic stack of amorphous Ti₀.₇Ba₀.₃O₁.₇ and 4H-SiC(0001), with two interfaces", "formula": "Ba10Ti24C120H24O70Si120", "method": "Quenched from the melt with the learned potential PET-MAD, and partly relaxed in r²SCAN with the channel's inner planes held. The barriers use this stack's line-up, HSE06 edges for the channel, and dielectric-dependent PBE0 edges for the vibrating glass. The channel is two mirrored halves, whose backs are capped with hydrogen and face each other across a gap.", "check_against_measurements": {"summary": "Barriers for holes were compared with 18 photoemission values from three groups, mostly of simple oxides on GaN. A change of insulator within one group's values was 0.63 eV off, against 1.03 eV for predicting no change, but among the metal oxides alone it was hardly better than predicting no change. Barriers for electrons failed the same check (1.6 eV off, no better than no change), and oxynitrides, the interface's own dipole and the other properties are unchecked.", "properties": {"barrier for holes": {"bar": "missed, with an error in a change of 0.63 eV, where 0.5 was allowed and predicting no change gives 1.03", "least_change_taken_as_resolved": "0.65 eV"}}, "failed": {"barrier for electrons": "an error in a change of 1.63 eV, against a bar of 0.50 and 1.60 for predicting no change"}}, "known_limit": "Against 12 measured cases on GaN and SiC, ten of this method's conduction edges were within about 0.8 eV, as often high as low. MgO's was about 3 eV too low, and that of an oxide of Al and Ti 1.5 eV too high. So a change in the barrier for electrons between insulators was no better than predicting none.", "caveats": ["By our own rule, a cell is partly crystallised if its cations' strongest Bragg peak is over half a perfect crystal's. Glassy ones have 0.15 to 0.4 of it, and some lie between.", "The hybrid's gaps of these glasses can miss those of real films by about 2 eV either way. Silica's is 9.9 eV against a measured 8.9 (Afanas'ev and Stesmans, 2000), and MgO's barriers on GaN are 2.3 eV for holes and 0.1 for electrons, against a measured 1.2 and 2.8 (Supardan and colleagues, 2019)."], "quench_ps": 13.8, "partly_crystallised": false, "strongest_bragg_peak_of_the_cations": 0.223, "barriers_ev": {"electrons": -0.249, "holes": 2.501}, "r2scan_gap_at_one_k_point_ev": 1.645, "largest_force_left_ev_angstrom": 0.18, "structure_from_learned_potential": {"lattice_angstrom": [[9.228, 5.328, 0.0], [-9.228, 5.328, 0.0], [0.0, 0.0, 45.124]], "sites_fractional": [["Si", 0.0, 0.5035, 0.6042], ["Si", 0.1667, 0.8317, 0.6075], ["Si", 0.0045, 0.0043, 0.6065], ["Si", 0.1623, 0.3353, 0.6069], ["Si", 0.3349, 0.6662, 0.6067], ["Si", 0.3316, 0.1718, 0.6098], ["Si", 0.502, 0.5032, 0.6076], ["Si", 0.6723, 0.8393, 0.6087], ["Si", 0.4966, 0.0029, 0.6099], ["Si", 0.6667, 0.3384, 0.6088], ["Si", 0.8327, 0.6707, 0.6078], ["Si", 0.8346, 0.1787, 0.6084], ["C", 0.1693, 0.6684, 0.5924], ["C", 0.331, 0.0021, 0.5946], ["C", 0.1674, 0.1701, 0.5931], ["C", 0.3349, 0.5008, 0.5935], ["C", 0.5025, 0.8367, 0.5951], ["C", 0.501, 0.3359, 0.5944], ["C", 0.6676, 0.6713, 0.5936], ["C", 0.8361, 0.0083, 0.5948], ["C", 0.6646, 0.1703, 0.5947], ["C", 0.8316, 0.5036, 0.5934], ["C", 0.0006, 0.8338, 0.5935], ["C", 0.9976, 0.3368, 0.5919], ["Si", 0.1675, 0.6672, 0.551], ["Si", 0.3328, 0.0006, 0.5524], ["Si", 0.1671, 0.1671, 0.5517], ["Si", 0.3339, 0.5001, 0.5517], ["Si", 0.5007, 0.834, 0.5524], ["Si", 0.5001, 0.3333, 0.5522], ["Si", 0.6667, 0.6676, 0.5518], ["Si", 0.8337, 0.0019, 0.5522], ["Si", 0.666, 0.1674, 0.5523], ["Si", 0.8322, 0.5003, 0.5515], ["Si", 0.0003, 0.8333, 0.5516], ["Si", 0.9991, 0.3332, 0.5509], ["C", 0.1667, 0.5, 0.5377], ["C", 0.3333, 0.8333, 0.5377], ["C", 0.1667, 1.0, 0.5377], ["C", 0.3333, 0.3333, 0.5377], ["C", 0.5, 0.6667, 0.5377], ["C", 0.5, 0.1667, 0.5377], ["C", 0.6667, 0.5, 0.5377], ["C", 0.8333, 0.8333, 0.5377], ["C", 0.6667, 1.0, 0.5377], ["C", 0.8333, 0.3333, 0.5377], ["C", 0.0, 0.6667, 0.5377], ["C", 0.0, 0.1667, 0.5377], ["Si", 0.1667, 0.5, 0.4957], ["Si", 0.3333, 0.8333, 0.4957], ["Si", 0.1667, 1.0, 0.4957], ["Si", 0.3333, 0.3333, 0.4957], ["Si", 0.5, 0.6667, 0.4957], ["Si", 0.5, 0.1667, 0.4957], ["Si", 0.6667, 0.5, 0.4957], ["Si", 0.8333, 0.8333, 0.4957], ["Si", 0.6667, 1.0, 0.4957], ["Si", 0.8333, 0.3333, 0.4957], ["Si", 0.0, 0.6667, 0.4957], ["Si", 0.0, 0.1667, 0.4957], ["C", 0.1667, 0.6667, 0.4817], ["C", 0.3333, 0.0, 0.4817], ["C", 0.1667, 0.1667, 0.4817], ["C", 0.3333, 0.5, 0.4817], ["C", 0.5, 0.8333, 0.4817], ["C", 0.5, 0.3333, 0.4817], ["C", 0.6667, 0.6667, 0.4817], ["C", 0.8333, 0.0, 0.4817], ["C", 0.6667, 0.1667, 0.4817], ["C", 0.8333, 0.5, 0.4817], ["C", 0.0, 0.8333, 0.4817], ["C", 0.0, 0.3333, 0.4817], ["Si", 0.1667, 0.6667, 0.4399], ["Si", 0.3333, 0.0, 0.4399], ["Si", 0.1667, 0.1667, 0.4399], ["Si", 0.3333, 0.5, 0.4399], ["Si", 0.5, 0.8333, 0.4399], ["Si", 0.5, 0.3333, 0.4399], ["Si", 0.6667, 0.6667, 0.4399], ["Si", 0.8333, 0.0, 0.4399], ["Si", 0.6667, 0.1667, 0.4399], ["Si", 0.8333, 0.5, 0.4399], ["Si", 0.0, 0.8333, 0.4399], ["Si", 0.0, 0.3333, 0.4399], ["C", 1.0, 0.5, 0.4261], ["C", 0.1667, 0.8333, 0.4261], ["C", 0.0, 0.0, 0.4261], ["C", 0.1667, 0.3333, 0.4261], ["C", 0.3333, 0.6667, 0.4261], ["C", 0.3333, 0.1667, 0.4261], ["C", 0.5, 0.5, 0.4261], ["C", 0.6667, 0.8333, 0.4261], ["C", 0.5, 1.0, 0.4261], ["C", 0.6667, 0.3333, 0.4261], ["C", 0.8333, 0.6667, 0.4261], ["C", 0.8333, 0.1667, 0.4261], ["Si", 1.0, 0.5, 0.3841], ["Si", 0.1667, 0.8333, 0.3841], ["Si", 0.0, 0.0, 0.3841], ["Si", 0.1667, 0.3333, 0.3841], ["Si", 0.3333, 0.6667, 0.3841], ["Si", 0.3333, 0.1667, 0.3841], ["Si", 0.5, 0.5, 0.3841], ["Si", 0.6667, 0.8333, 0.3841], ["Si", 0.5, 1.0, 0.3841], ["Si", 0.6667, 0.3333, 0.3841], ["Si", 0.8333, 0.6667, 0.3841], ["Si", 0.8333, 0.1667, 0.3841], ["C", 0.1667, 0.6667, 0.3701], ["C", 0.3333, 0.0, 0.3701], ["C", 0.1667, 0.1667, 0.3701], ["C", 0.3333, 0.5, 0.3701], ["C", 0.5, 0.8333, 0.3701], ["C", 0.5, 0.3333, 0.3701], ["C", 0.6667, 0.6667, 0.3701], ["C", 0.8333, 0.0, 0.3701], ["C", 0.6667, 0.1667, 0.3701], ["C", 0.8333, 0.5, 0.3701], ["C", 0.0, 0.8333, 0.3701], ["C", 0.0, 0.3333, 0.3701], ["H", 0.1667, 0.6667, 0.3464], ["H", 0.3333, 0.0, 0.3464], ["H", 0.1667, 0.1667, 0.3464], ["H", 0.3333, 0.5, 0.3464], ["H", 0.5, 0.8333, 0.3464], ["H", 0.5, 0.3333, 0.3464], ["H", 0.6667, 0.6667, 0.3464], ["H", 0.8333, 0.0, 0.3464], ["H", 0.6667, 0.1667, 0.3464], ["H", 0.8333, 0.5, 0.3464], ["H", 0.0, 0.8333, 0.3464], ["H", 0.0, 0.3333, 0.3464], ["Si", 0.001, 0.5001, 0.0002], ["Si", 0.1642, 0.8314, 0.001], ["Si", 0.0029, 0.0052, 0.9993], ["Si", 0.1653, 0.3335, 0.0004], ["Si", 0.3311, 0.6668, 0.0006], ["Si", 0.3302, 0.1679, 0.9995], ["Si", 0.4989, 0.5005, 0.0001], ["Si", 0.6619, 0.8326, 0.9994], ["Si", 0.4984, 0.9988, 0.0001], ["Si", 0.6646, 0.3332, 0.0007], ["Si", 0.8319, 0.668, 0.001], ["Si", 0.8352, 0.1707, 0.999], ["C", 0.1654, 0.6659, 0.0149], ["C", 0.3325, 0.0012, 0.0131], ["C", 0.1666, 0.1685, 0.0147], ["C", 0.333, 0.5006, 0.0135], ["C", 0.4981, 0.8335, 0.0144], ["C", 0.4982, 0.3333, 0.014], ["C", 0.665, 0.6679, 0.014], ["C", 0.8317, 0.0005, 0.0124], ["C", 0.6656, 0.1666, 0.0131], ["C", 0.8329, 0.5003, 0.0138], ["C", 0.9983, 0.8352, 0.0136], ["C", 0.9999, 0.3342, 0.0144], ["Si", 0.1664, 0.6663, 0.0562], ["Si", 0.3333, 0.0004, 0.0555], ["Si", 0.1666, 0.167, 0.056], ["Si", 0.3333, 0.5, 0.0557], ["Si", 0.4998, 0.8335, 0.0559], ["Si", 0.4994, 0.3332, 0.0558], ["Si", 0.6663, 0.6671, 0.0558], ["Si", 0.8331, 0.0002, 0.0551], ["Si", 0.6665, 0.1665, 0.0555], ["Si", 0.8334, 0.5, 0.0558], ["Si", 0.9995, 0.8338, 0.0557], ["Si", 1.0, 0.3333, 0.0559], ["C", 0.1667, 0.5, 0.0696], ["C", 0.3333, 0.8333, 0.0696], ["C", 0.1667, 1.0, 0.0696], ["C", 0.3333, 0.3333, 0.0696], ["C", 0.5, 0.6667, 0.0696], ["C", 0.5, 0.1667, 0.0696], ["C", 0.6667, 0.5, 0.0696], ["C", 0.8333, 0.8333, 0.0696], ["C", 0.6667, 1.0, 0.0696], ["C", 0.8333, 0.3333, 0.0696], ["C", 0.0, 0.6667, 0.0696], ["C", 0.0, 0.1667, 0.0696], ["Si", 0.1667, 0.5, 0.1116], ["Si", 0.3333, 0.8333, 0.1116], ["Si", 0.1667, 1.0, 0.1116], ["Si", 0.3333, 0.3333, 0.1116], ["Si", 0.5, 0.6667, 0.1116], ["Si", 0.5, 0.1667, 0.1116], ["Si", 0.6667, 0.5, 0.1116], ["Si", 0.8333, 0.8333, 0.1116], ["Si", 0.6667, 1.0, 0.1116], ["Si", 0.8333, 0.3333, 0.1116], ["Si", 0.0, 0.6667, 0.1116], ["Si", 0.0, 0.1667, 0.1116], ["C", 0.1667, 0.6667, 0.1256], ["C", 0.3333, 0.0, 0.1256], ["C", 0.1667, 0.1667, 0.1256], ["C", 0.3333, 0.5, 0.1256], ["C", 0.5, 0.8333, 0.1256], ["C", 0.5, 0.3333, 0.1256], ["C", 0.6667, 0.6667, 0.1256], ["C", 0.8333, 0.0, 0.1256], ["C", 0.6667, 0.1667, 0.1256], ["C", 0.8333, 0.5, 0.1256], ["C", 0.0, 0.8333, 0.1256], ["C", 0.0, 0.3333, 0.1256], ["Si", 0.1667, 0.6667, 0.1674], ["Si", 0.3333, 0.0, 0.1674], ["Si", 0.1667, 0.1667, 0.1674], ["Si", 0.3333, 0.5, 0.1674], ["Si", 0.5, 0.8333, 0.1674], ["Si", 0.5, 0.3333, 0.1674], ["Si", 0.6667, 0.6667, 0.1674], ["Si", 0.8333, 0.0, 0.1674], ["Si", 0.6667, 0.1667, 0.1674], ["Si", 0.8333, 0.5, 0.1674], ["Si", 0.0, 0.8333, 0.1674], ["Si", 0.0, 0.3333, 0.1674], ["C", 1.0, 0.5, 0.1812], ["C", 0.1667, 0.8333, 0.1812], ["C", 0.0, 0.0, 0.1812], ["C", 0.1667, 0.3333, 0.1812], ["C", 0.3333, 0.6667, 0.1812], ["C", 0.3333, 0.1667, 0.1812], ["C", 0.5, 0.5, 0.1812], ["C", 0.6667, 0.8333, 0.1812], ["C", 0.5, 1.0, 0.1812], ["C", 0.6667, 0.3333, 0.1812], ["C", 0.8333, 0.6667, 0.1812], ["C", 0.8333, 0.1667, 0.1812], ["Si", 1.0, 0.5, 0.2232], ["Si", 0.1667, 0.8333, 0.2232], ["Si", 0.0, 0.0, 0.2232], ["Si", 0.1667, 0.3333, 0.2232], ["Si", 0.3333, 0.6667, 0.2232], ["Si", 0.3333, 0.1667, 0.2232], ["Si", 0.5, 0.5, 0.2232], ["Si", 0.6667, 0.8333, 0.2232], ["Si", 0.5, 1.0, 0.2232], ["Si", 0.6667, 0.3333, 0.2232], ["Si", 0.8333, 0.6667, 0.2232], ["Si", 0.8333, 0.1667, 0.2232], ["C", 0.1667, 0.6667, 0.2372], ["C", 0.3333, 0.0, 0.2372], ["C", 0.1667, 0.1667, 0.2372], ["C", 0.3333, 0.5, 0.2372], ["C", 0.5, 0.8333, 0.2372], ["C", 0.5, 0.3333, 0.2372], ["C", 0.6667, 0.6667, 0.2372], ["C", 0.8333, 0.0, 0.2372], ["C", 0.6667, 0.1667, 0.2372], ["C", 0.8333, 0.5, 0.2372], ["C", 0.0, 0.8333, 0.2372], ["C", 0.0, 0.3333, 0.2372], ["H", 0.1667, 0.6667, 0.2609], ["H", 0.3333, 0.0, 0.2609], ["H", 0.1667, 0.1667, 0.2609], ["H", 0.3333, 0.5, 0.2609], ["H", 0.5, 0.8333, 0.2609], ["H", 0.5, 0.3333, 0.2609], ["H", 0.6667, 0.6667, 0.2609], ["H", 0.8333, 0.0, 0.2609], ["H", 0.6667, 0.1667, 0.2609], ["H", 0.8333, 0.5, 0.2609], ["H", 0.0, 0.8333, 0.2609], ["H", 0.0, 0.3333, 0.2609], ["O", 0.6868, 0.3302, 0.8168], ["Ti", 0.489, 0.905, 0.7571], ["Ti", 0.6668, 0.4989, 0.9463], ["O", 0.3143, 0.3034, 0.909], ["Ba", 0.2969, 0.0078, 0.6843], ["Ba", 0.6086, 0.4928, 0.8512], ["O", 0.6393, 0.8245, 0.963], ["Ba", 0.3727, 0.5941, 0.796], ["O", 0.1548, 0.8136, 0.9654], ["O", 0.6024, 0.8515, 0.7847], ["O", 0.7965, 0.2605, 0.7649], ["Ti", 0.1975, 0.6187, 0.7265], ["O", 0.3124, 0.7964, 0.9186], ["O", 0.1795, 0.3087, 0.7847], ["O", 0.217, 0.8562, 0.8228], ["O", 0.1407, 0.3376, 0.6413], ["O", 0.3258, 0.1502, 0.8023], ["O", 0.0563, 0.445, 0.754], ["O", 0.7997, 0.2747, 0.7037], ["O", 0.491, 0.0047, 0.6453], ["Ti", 0.8823, 0.0549, 0.8351], ["O", 0.1626, 0.3275, 0.9641], ["O", 0.5119, 0.0469, 0.7947], ["Ti", 0.3721, 0.0243, 0.8266], ["O", 0.2687, 0.7555, 0.6969], ["O", 0.8922, 0.0033, 0.694], ["O", 0.3206, 0.6541, 0.6435], ["O", 0.0034, 0.6936, 0.9144], ["O", 0.7043, 0.5009, 0.907], ["Ba", 0.229, 0.698, 0.866], ["O", 0.3255, 0.5455, 0.7238], ["O", 0.558, 0.8145, 0.7282], ["Ba", 0.6471, 0.0043, 0.6863], ["O", 0.5132, 0.5016, 0.9635], ["O", 0.8158, 0.6571, 0.9642], ["O", 0.8225, 0.6768, 0.6445], ["O", 0.7084, 0.0679, 0.837], ["O", 0.5705, 0.602, 0.7584], ["Ti", 0.5948, 0.905, 0.8639], ["Ti", 0.9869, 0.9901, 0.7272], ["Ti", 0.9906, 0.2621, 0.7722], ["O", 0.0037, 0.985, 0.6428], ["O", 0.5096, 0.4321, 0.7023], ["Ti", 0.8602, 0.8566, 0.6665], ["O", 0.0845, 0.1506, 0.8478], ["O", 0.9182, 0.5463, 0.859], ["O", 0.8463, 0.1921, 0.9634], ["O", 0.7244, 0.6671, 0.808], ["O", 0.4999, 0.9888, 0.963], ["O", 0.4821, 0.7279, 0.8515], ["Ti", 0.6411, 0.5077, 0.6727], ["O", 0.0204, 0.1994, 0.9162], ["O", 0.7009, 0.85, 0.6452], ["Ti", 0.7124, 0.1923, 0.8046], ["O", 0.9908, 0.8333, 0.6979], ["O", 0.8755, 0.8057, 0.751], ["Ti", 0.1792, 0.1901, 0.9397], ["O", 0.9226, 0.2371, 0.8106], ["Ti", 0.9592, 0.3144, 0.932], ["Ti", 0.5302, 0.631, 0.7226], ["O", 0.3207, 0.1738, 0.9633], ["Ba", 0.4956, 0.1282, 0.9112], ["Ti", 0.8551, 0.3718, 0.6679], ["Ba", 0.4944, 0.2678, 0.7556], ["Ti", 0.7404, 0.7971, 0.7821], ["O", 0.7059, 0.6878, 0.6964], ["O", 0.6864, 0.3644, 0.6465], ["Ti", 0.8955, 0.5066, 0.8965], ["O", 0.0212, 0.6428, 0.7352], ["O", 0.8334, 0.2158, 0.6448], ["Ba", 0.2249, 0.3156, 0.6867], ["O", 0.8876, 0.955, 0.8045], ["O", 0.9381, 0.1044, 0.7503], ["O", 0.3317, 0.6743, 0.9643], ["O", 0.5173, 0.5073, 0.6441], ["O", 0.065, 0.4942, 0.6932], ["O", 0.8097, 0.3069, 0.9098], ["O", 0.3482, 0.1469, 0.86], ["Ti", 0.876, 0.4147, 0.7341], ["O", 0.7665, 0.4839, 0.7494], ["Ti", 0.1353, 0.6791, 0.9377], ["Ti", 0.2292, 0.2363, 0.8165], ["O", 0.328, 0.1831, 0.6451], ["Ti", 0.2153, 0.1706, 0.88], ["Ti", 0.1732, 0.651, 0.6632], ["O", 0.5892, 0.9037, 0.907], ["Ti", 0.4838, 0.8334, 0.9416], ["O", 0.0722, 0.5031, 0.9102], ["O", 0.455, 0.971, 0.8597], ["O", 0.0214, 0.024, 0.9635], ["O", 0.8175, 0.5154, 0.6925], ["O", 0.7902, 0.9227, 0.8649], ["O", 0.1752, 0.0979, 0.7255], ["Ba", 0.8586, 0.8809, 0.9192], ["O", 0.6598, 0.3422, 0.9638], ["O", 0.9982, 0.5117, 0.6411], ["O", 0.3489, 0.3987, 0.8341], ["O", 0.304, 0.7491, 0.7593], ["Ba", 0.9499, 0.6358, 0.7975], ["O", 0.1395, 0.0357, 0.908], ["Ti", 0.877, 0.6728, 0.7199], ["O", 0.494, 0.0369, 0.7328], ["O", 0.012, 0.502, 0.9638], ["O", 0.1611, 0.8026, 0.644]]}, "structure_after_r2scan": {"lattice_angstrom": [[9.228, 5.328, 0.0], [-9.228, 5.328, 0.0], [0.0, 0.0, 45.124]], "sites_fractional": [["Si", 0.9988, 0.5006, 0.6038], ["Si", 0.1666, 0.8287, 0.6072], ["Si", 0.0037, 0.0011, 0.6067], ["Si", 0.1638, 0.3353, 0.6067], ["Si", 0.3354, 0.6647, 0.6062], ["Si", 0.331, 0.1685, 0.6095], ["Si", 0.5015, 0.5006, 0.6068], ["Si", 0.6719, 0.836, 0.6083], ["Si", 0.4977, 0.0006, 0.6098], ["Si", 0.6665, 0.3352, 0.6081], ["Si", 0.8322, 0.6674, 0.6068], ["Si", 0.8346, 0.1754, 0.6082], ["C", 0.1688, 0.6659, 0.5922], ["C", 0.3314, 0.9998, 0.5947], ["C", 0.1666, 0.1682, 0.5935], ["C", 0.3354, 0.4998, 0.5931], ["C", 0.503, 0.835, 0.595], ["C", 0.5002, 0.333, 0.5941], ["C", 0.6673, 0.669, 0.5932], ["C", 0.8359, 0.0056, 0.5949], ["C", 0.6649, 0.1677, 0.5946], ["C", 0.8312, 0.501, 0.5929], ["C", 0.0008, 0.832, 0.5935], ["C", 0.9977, 0.3344, 0.5919], ["Si", 0.1673, 0.6667, 0.5509], ["Si", 0.3328, 0.0001, 0.5524], ["Si", 0.1668, 0.1667, 0.5518], ["Si", 0.3339, 0.4999, 0.5514], ["Si", 0.5009, 0.8337, 0.5523], ["Si", 0.4999, 0.3327, 0.552], ["Si", 0.6665, 0.6672, 0.5515], ["Si", 0.8338, 0.0016, 0.5521], ["Si", 0.666, 0.1669, 0.5522], ["Si", 0.8322, 0.4999, 0.5512], ["Si", 0.0004, 0.833, 0.5515], ["Si", 0.999, 0.3327, 0.5509], ["C", 0.1667, 0.5, 0.5377], ["C", 0.3333, 0.8333, 0.5377], ["C", 0.1667, 1.0, 0.5377], ["C", 0.3333, 0.3333, 0.5377], ["C", 0.5, 0.6667, 0.5377], ["C", 0.5, 0.1667, 0.5377], ["C", 0.6667, 0.5, 0.5377], ["C", 0.8333, 0.8333, 0.5377], ["C", 0.6667, 1.0, 0.5377], ["C", 0.8333, 0.3333, 0.5377], ["C", 0.0, 0.6667, 0.5377], ["C", 0.0, 0.1667, 0.5377], ["Si", 0.1667, 0.5, 0.4957], ["Si", 0.3333, 0.8333, 0.4957], ["Si", 0.1667, 1.0, 0.4957], ["Si", 0.3333, 0.3333, 0.4957], ["Si", 0.5, 0.6667, 0.4957], ["Si", 0.5, 0.1667, 0.4957], ["Si", 0.6667, 0.5, 0.4957], ["Si", 0.8333, 0.8333, 0.4957], ["Si", 0.6667, 1.0, 0.4957], ["Si", 0.8333, 0.3333, 0.4957], ["Si", 0.0, 0.6667, 0.4957], ["Si", 0.0, 0.1667, 0.4957], ["C", 0.1667, 0.6667, 0.4817], ["C", 0.3333, 0.0, 0.4817], ["C", 0.1667, 0.1667, 0.4817], ["C", 0.3333, 0.5, 0.4817], ["C", 0.5, 0.8333, 0.4817], ["C", 0.5, 0.3333, 0.4817], ["C", 0.6667, 0.6667, 0.4817], ["C", 0.8333, 0.0, 0.4817], ["C", 0.6667, 0.1667, 0.4817], ["C", 0.8333, 0.5, 0.4817], ["C", 0.0, 0.8333, 0.4817], ["C", 0.0, 0.3333, 0.4817], ["Si", 0.1667, 0.6667, 0.4399], ["Si", 0.3333, 0.0, 0.4399], ["Si", 0.1667, 0.1667, 0.4399], ["Si", 0.3333, 0.5, 0.4399], ["Si", 0.5, 0.8333, 0.4399], ["Si", 0.5, 0.3333, 0.4399], ["Si", 0.6667, 0.6667, 0.4399], ["Si", 0.8333, 0.0, 0.4399], ["Si", 0.6667, 0.1667, 0.4399], ["Si", 0.8333, 0.5, 0.4399], ["Si", 0.0, 0.8333, 0.4399], ["Si", 0.0, 0.3333, 0.4399], ["C", 1.0, 0.5, 0.4261], ["C", 0.1667, 0.8333, 0.4261], ["C", 0.0, 0.0, 0.4261], ["C", 0.1667, 0.3333, 0.4261], ["C", 0.3333, 0.6667, 0.4261], ["C", 0.3333, 0.1667, 0.4261], ["C", 0.5, 0.5, 0.4261], ["C", 0.6667, 0.8333, 0.4261], ["C", 0.5, 1.0, 0.4261], ["C", 0.6667, 0.3333, 0.4261], ["C", 0.8333, 0.6667, 0.4261], ["C", 0.8333, 0.1667, 0.4261], ["Si", 1.0, 0.5, 0.3841], ["Si", 0.1667, 0.8333, 0.3841], ["Si", 0.0, 0.0, 0.3841], ["Si", 0.1667, 0.3333, 0.3841], ["Si", 0.3333, 0.6667, 0.3841], ["Si", 0.3333, 0.1667, 0.3841], ["Si", 0.5, 0.5, 0.3841], ["Si", 0.6667, 0.8333, 0.3841], ["Si", 0.5, 1.0, 0.3841], ["Si", 0.6667, 0.3333, 0.3841], ["Si", 0.8333, 0.6667, 0.3841], ["Si", 0.8333, 0.1667, 0.3841], ["C", 0.1667, 0.6667, 0.3701], ["C", 0.3333, 0.0, 0.3701], ["C", 0.1667, 0.1667, 0.3701], ["C", 0.3333, 0.5, 0.3701], ["C", 0.5, 0.8333, 0.3701], ["C", 0.5, 0.3333, 0.3701], ["C", 0.6667, 0.6667, 0.3701], ["C", 0.8333, 0.0, 0.3701], ["C", 0.6667, 0.1667, 0.3701], ["C", 0.8333, 0.5, 0.3701], ["C", 0.0, 0.8333, 0.3701], ["C", 0.0, 0.3333, 0.3701], ["H", 0.1667, 0.6667, 0.3464], ["H", 0.3333, 0.0, 0.3464], ["H", 0.1667, 0.1667, 0.3464], ["H", 0.3333, 0.5, 0.3464], ["H", 0.5, 0.8333, 0.3464], ["H", 0.5, 0.3333, 0.3464], ["H", 0.6667, 0.6667, 0.3464], ["H", 0.8333, 0.0, 0.3464], ["H", 0.6667, 0.1667, 0.3464], ["H", 0.8333, 0.5, 0.3464], ["H", 0.0, 0.8333, 0.3464], ["H", 0.0, 0.3333, 0.3464], ["Si", 0.0018, 0.4985, 0.0002], ["Si", 0.1648, 0.8299, 0.0005], ["Si", 0.0037, 0.0034, 0.9993], ["Si", 0.1651, 0.3316, 0.9999], ["Si", 0.3315, 0.6646, 0.0009], ["Si", 0.3313, 0.1669, 0.9995], ["Si", 0.5, 0.4988, 1.0], ["Si", 0.6632, 0.8305, 0.9998], ["Si", 0.4994, 0.9966, 0.9997], ["Si", 0.6651, 0.3309, 0.0008], ["Si", 0.8321, 0.6654, 0.0009], ["Si", 0.8354, 0.1687, 0.999], ["C", 0.166, 0.6649, 0.0147], ["C", 0.3332, 0.9996, 0.0127], ["C", 0.1672, 0.1674, 0.0145], ["C", 0.3332, 0.4983, 0.0132], ["C", 0.4986, 0.8318, 0.0144], ["C", 0.4991, 0.332, 0.0139], ["C", 0.6658, 0.6659, 0.014], ["C", 0.8327, 0.9991, 0.0124], ["C", 0.6659, 0.1646, 0.0131], ["C", 0.8335, 0.4985, 0.0137], ["C", 0.9989, 0.8332, 0.0134], ["C", 0.0003, 0.3327, 0.0142], ["Si", 0.1665, 0.6661, 0.0561], ["Si", 0.3334, 0.0, 0.0553], ["Si", 0.1667, 0.1669, 0.0558], ["Si", 0.3332, 0.4994, 0.0556], ["Si", 0.4997, 0.8331, 0.056], ["Si", 0.4994, 0.333, 0.0558], ["Si", 0.6664, 0.6666, 0.0558], ["Si", 0.8333, 0.9999, 0.0551], ["Si", 0.6665, 0.1661, 0.0555], ["Si", 0.8336, 0.4997, 0.0558], ["Si", 0.9995, 0.8334, 0.0556], ["Si", 0.0001, 0.3331, 0.0558], ["C", 0.1667, 0.5, 0.0696], ["C", 0.3333, 0.8333, 0.0696], ["C", 0.1667, 1.0, 0.0696], ["C", 0.3333, 0.3333, 0.0696], ["C", 0.5, 0.6667, 0.0696], ["C", 0.5, 0.1667, 0.0696], ["C", 0.6667, 0.5, 0.0696], ["C", 0.8333, 0.8333, 0.0696], ["C", 0.6667, 1.0, 0.0696], ["C", 0.8333, 0.3333, 0.0696], ["C", 0.0, 0.6667, 0.0696], ["C", 0.0, 0.1667, 0.0696], ["Si", 0.1667, 0.5, 0.1116], ["Si", 0.3333, 0.8333, 0.1116], ["Si", 0.1667, 1.0, 0.1116], ["Si", 0.3333, 0.3333, 0.1116], ["Si", 0.5, 0.6667, 0.1116], ["Si", 0.5, 0.1667, 0.1116], ["Si", 0.6667, 0.5, 0.1116], ["Si", 0.8333, 0.8333, 0.1116], ["Si", 0.6667, 1.0, 0.1116], ["Si", 0.8333, 0.3333, 0.1116], ["Si", 0.0, 0.6667, 0.1116], ["Si", 0.0, 0.1667, 0.1116], ["C", 0.1667, 0.6667, 0.1256], ["C", 0.3333, 0.0, 0.1256], ["C", 0.1667, 0.1667, 0.1256], ["C", 0.3333, 0.5, 0.1256], ["C", 0.5, 0.8333, 0.1256], ["C", 0.5, 0.3333, 0.1256], ["C", 0.6667, 0.6667, 0.1256], ["C", 0.8333, 0.0, 0.1256], ["C", 0.6667, 0.1667, 0.1256], ["C", 0.8333, 0.5, 0.1256], ["C", 0.0, 0.8333, 0.1256], ["C", 0.0, 0.3333, 0.1256], ["Si", 0.1667, 0.6667, 0.1674], ["Si", 0.3333, 0.0, 0.1674], ["Si", 0.1667, 0.1667, 0.1674], ["Si", 0.3333, 0.5, 0.1674], ["Si", 0.5, 0.8333, 0.1674], ["Si", 0.5, 0.3333, 0.1674], ["Si", 0.6667, 0.6667, 0.1674], ["Si", 0.8333, 0.0, 0.1674], ["Si", 0.6667, 0.1667, 0.1674], ["Si", 0.8333, 0.5, 0.1674], ["Si", 0.0, 0.8333, 0.1674], ["Si", 0.0, 0.3333, 0.1674], ["C", 1.0, 0.5, 0.1812], ["C", 0.1667, 0.8333, 0.1812], ["C", 0.0, 0.0, 0.1812], ["C", 0.1667, 0.3333, 0.1812], ["C", 0.3333, 0.6667, 0.1812], ["C", 0.3333, 0.1667, 0.1812], ["C", 0.5, 0.5, 0.1812], ["C", 0.6667, 0.8333, 0.1812], ["C", 0.5, 1.0, 0.1812], ["C", 0.6667, 0.3333, 0.1812], ["C", 0.8333, 0.6667, 0.1812], ["C", 0.8333, 0.1667, 0.1812], ["Si", 1.0, 0.5, 0.2232], ["Si", 0.1667, 0.8333, 0.2232], ["Si", 0.0, 0.0, 0.2232], ["Si", 0.1667, 0.3333, 0.2232], ["Si", 0.3333, 0.6667, 0.2232], ["Si", 0.3333, 0.1667, 0.2232], ["Si", 0.5, 0.5, 0.2232], ["Si", 0.6667, 0.8333, 0.2232], ["Si", 0.5, 1.0, 0.2232], ["Si", 0.6667, 0.3333, 0.2232], ["Si", 0.8333, 0.6667, 0.2232], ["Si", 0.8333, 0.1667, 0.2232], ["C", 0.1667, 0.6667, 0.2372], ["C", 0.3333, 0.0, 0.2372], ["C", 0.1667, 0.1667, 0.2372], ["C", 0.3333, 0.5, 0.2372], ["C", 0.5, 0.8333, 0.2372], ["C", 0.5, 0.3333, 0.2372], ["C", 0.6667, 0.6667, 0.2372], ["C", 0.8333, 0.0, 0.2372], ["C", 0.6667, 0.1667, 0.2372], ["C", 0.8333, 0.5, 0.2372], ["C", 0.0, 0.8333, 0.2372], ["C", 0.0, 0.3333, 0.2372], ["H", 0.1667, 0.6667, 0.2609], ["H", 0.3333, 0.0, 0.2609], ["H", 0.1667, 0.1667, 0.2609], ["H", 0.3333, 0.5, 0.2609], ["H", 0.5, 0.8333, 0.2609], ["H", 0.5, 0.3333, 0.2609], ["H", 0.6667, 0.6667, 0.2609], ["H", 0.8333, 0.0, 0.2609], ["H", 0.6667, 0.1667, 0.2609], ["H", 0.8333, 0.5, 0.2609], ["H", 0.0, 0.8333, 0.2609], ["H", 0.0, 0.3333, 0.2609], ["O", 0.6557, 0.2447, 0.8265], ["Ti", 0.4826, 0.8738, 0.756], ["Ti", 0.6659, 0.4923, 0.946], ["O", 0.3137, 0.2957, 0.9078], ["Ba", 0.2995, 0.9948, 0.683], ["Ba", 0.6026, 0.4441, 0.8506], ["O", 0.6416, 0.8186, 0.9635], ["Ba", 0.3752, 0.5662, 0.797], ["O", 0.1572, 0.8116, 0.9648], ["O", 0.6015, 0.8205, 0.783], ["O", 0.7977, 0.2377, 0.7689], ["Ti", 0.1899, 0.5887, 0.7254], ["O", 0.3184, 0.7898, 0.9183], ["O", 0.1885, 0.2813, 0.783], ["O", 0.2344, 0.8561, 0.825], ["O", 0.1493, 0.3465, 0.6412], ["O", 0.3496, 0.1447, 0.804], ["O", 0.057, 0.4084, 0.752], ["O", 0.7986, 0.2645, 0.705], ["O", 0.4942, 0.9999, 0.6453], ["Ti", 0.887, 0.001, 0.8344], ["O", 0.1593, 0.3239, 0.9633], ["O", 0.5122, 0.008, 0.7943], ["Ti", 0.3995, 0.0184, 0.8288], ["O", 0.2555, 0.7354, 0.6976], ["O", 0.8912, 0.9851, 0.6953], ["O", 0.3237, 0.6555, 0.6431], ["O", 0.0086, 0.6867, 0.9138], ["O", 0.7071, 0.4899, 0.9068], ["Ba", 0.2354, 0.6838, 0.8671], ["O", 0.3191, 0.5214, 0.7196], ["O", 0.5497, 0.7903, 0.7263], ["Ba", 0.649, 0.9936, 0.6862], ["O", 0.5141, 0.4982, 0.9632], ["O", 0.8154, 0.6505, 0.9639], ["O", 0.8224, 0.6702, 0.6436], ["O", 0.7094, 0.0051, 0.8337], ["O", 0.5622, 0.5759, 0.7559], ["Ti", 0.6005, 0.8698, 0.8647], ["Ti", 0.9833, 0.96, 0.7272], ["Ti", 0.9943, 0.2307, 0.7728], ["O", 0.0, 0.9787, 0.6431], ["O", 0.5037, 0.4101, 0.7004], ["Ti", 0.8566, 0.8413, 0.6659], ["O", 0.0905, 0.1027, 0.8467], ["O", 0.9224, 0.5345, 0.8587], ["O", 0.846, 0.1868, 0.9632], ["O", 0.6935, 0.616, 0.8064], ["O", 0.5029, 0.9827, 0.9627], ["O", 0.4802, 0.6961, 0.8521], ["Ti", 0.637, 0.4924, 0.6706], ["O", 0.0214, 0.1918, 0.9161], ["O", 0.7013, 0.8426, 0.645], ["Ti", 0.7079, 0.1418, 0.8064], ["O", 0.9847, 0.8088, 0.6983], ["O", 0.8722, 0.7748, 0.751], ["Ti", 0.1816, 0.1846, 0.9395], ["O", 0.9275, 0.1867, 0.8111], ["Ti", 0.9685, 0.3098, 0.933], ["Ti", 0.5235, 0.6061, 0.7197], ["O", 0.3234, 0.1748, 0.9632], ["Ba", 0.528, 0.1245, 0.9115], ["Ti", 0.8608, 0.3656, 0.6687], ["Ba", 0.4805, 0.2432, 0.7525], ["Ti", 0.7241, 0.7505, 0.7804], ["O", 0.6987, 0.67, 0.695], ["O", 0.6851, 0.3565, 0.6456], ["Ti", 0.9017, 0.4998, 0.8967], ["O", 0.0115, 0.6083, 0.7366], ["O", 0.8356, 0.209, 0.645], ["Ba", 0.2101, 0.284, 0.685], ["O", 0.8923, 0.8928, 0.8052], ["O", 0.9308, 0.0687, 0.7526], ["O", 0.3305, 0.6685, 0.9643], ["O", 0.516, 0.502, 0.6432], ["O", 0.0617, 0.475, 0.6909], ["O", 0.8187, 0.302, 0.9097], ["O", 0.3717, 0.1334, 0.8634], ["Ti", 0.8666, 0.3807, 0.7385], ["O", 0.7523, 0.4535, 0.7477], ["Ti", 0.1411, 0.6746, 0.938], ["Ti", 0.23, 0.2084, 0.8159], ["O", 0.3247, 0.1742, 0.6449], ["Ti", 0.2287, 0.155, 0.8802], ["Ti", 0.1709, 0.6407, 0.6624], ["O", 0.5949, 0.881, 0.9076], ["Ti", 0.486, 0.8227, 0.9423], ["O", 0.0804, 0.4981, 0.9107], ["O", 0.4748, 0.9526, 0.8599], ["O", 0.0238, 0.0206, 0.9635], ["O", 0.8157, 0.5054, 0.6895], ["O", 0.7938, 0.8806, 0.8657], ["O", 0.1717, 0.0703, 0.7263], ["Ba", 0.8637, 0.8673, 0.921], ["O", 0.661, 0.3378, 0.9638], ["O", 0.9947, 0.5066, 0.6406], ["O", 0.337, 0.366, 0.8361], ["O", 0.2976, 0.7168, 0.7593], ["Ba", 0.9881, 0.6893, 0.7979], ["O", 0.1446, 0.0275, 0.909], ["Ti", 0.8727, 0.6422, 0.7196], ["O", 0.4873, 0.0108, 0.733], ["O", 0.0142, 0.4997, 0.9638], ["O", 0.1607, 0.7961, 0.6437]]}, "definitions": "The barrier for holes is the channel's valence edge less the insulator's, and that for electrons is the insulator's conduction edge less the channel's. By our own rule, the glass's valence edge passes over one filled level for every 20 anions, which in oxides usually puts it 0.2 to 0.7 eV under the highest, and with nitrogen can put it further. Its conduction edge passes over up to as many empty levels that are spread over fewer than ten atoms.", "run_times": ["r²SCAN and HSE06 on the channel's crystal (8 atoms): 8 s on 16 vCPUs (Intel Xeon).", "melt, quench and vibrations of the glass with PET-MAD, 6 runs (100 atoms): 985 to 2,118 s each on 4 vCPUs (AMD EPYC, Intel Xeon).", "r²SCAN relaxation of the glass in the DFT code, 6 runs (100 atoms): 268 to 1,033 s each on 16 vCPUs (Intel Xeon).", "levels of the glass in the DFT code, once with HSE06 and twice with dielectric-dependent PBE0, 6 runs (100 atoms): 433 to 923 s each on 16 vCPUs (Intel Xeon).", "melt and quench of the insulator on the channel with PET-MAD, 10 runs (272 atoms): 665 to 1,252 s each on 16 vCPUs (AMD EPYC, Intel Xeon).", "r²SCAN relaxation of the stack in the DFT code, 10 runs (368 atoms): 292 to 510 s each on 16 vCPUs (Intel Xeon)."]}